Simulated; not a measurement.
{"formula": "ScSI", "space_group": "Pmmn", "property": "spin–orbit splittings at the band edges", "method": {"name": "r²SCAN with spin–orbit coupling", "program": "dft", "known_error": "In our tests on 11 semiconductors with no atom heavier than tellurium, r²SCAN's split-off energies were typically 5% under the measured ones (in Carrier and Wei, arXiv:cond-mat/0403409), while its gaps are usually too narrow, and its spin splittings have had only one test against measurement (Sakano et al., arXiv:1205.3005)."}, "notes": ["The bands, and so the gap, were made self-consistent with spin–orbit coupling, with no atom moved.", "The crystal has an inversion, which with time reversal keeps every level twofold, so no band's spins are split.", "Coordinates of k are in the reciprocal axes of the conventional cell.", "The remaining notes are on the crystal's structure and ground state.", "The gap in r²SCAN+rVV10 is typically 20 to 30% too narrow, by our tests.", "With spin–orbit coupling a gap in r²SCAN+rVV10 is usually too narrow, so it needn't be nearer the real one than the gap without."], "caution": "Some of these results are doubtful; see the notes after them.", "structure": {"origin_choice": 2, "cell": {"a": 3.901, "b": 5.07, "c": 8.939}, "sites": [["Sc", "2a", 0.25, 0.25, 0.1122], ["S", "2b", 0.25, 0.75, 0.0767], ["I", "2b", 0.25, 0.75, 0.6512]], "relaxed_in": "r²SCAN+rVV10", "starting_structure": "a calculated one, made by putting other elements into a structure from the Materials Project or the Crystallography Open Database and relaxing it with the learned potential PET-OMat"}, "values": {"r²SCAN_gap_without_the_coupling_eV": 2.0, "r²SCAN_gap_with_the_coupling_eV": 1.85, "valence_top_at": "Γ", "conduction_bottom_at": "near k = (0.21, 0, 0.5)", "valence_spin_splitting_meV": 0, "valence_spin_splitting_coefficient_α_eV_Å": 0, "conduction_spin_splitting_meV": 0, "conduction_spin_splitting_coefficient_α_eV_Å": 0}, "ground_state": {"method": "r²SCAN+rVV10", "program": "dft", "energy_above_hull_meV_per_atom": 0, "magnetic_order": "none"}, "notes_on_the_results": {"notes": ["Without the coupling, the valence edge at Γ has three levels within 366 meV. With it, the second pair of levels there lies 300 meV lower than the first, and the third 837 meV lower. The closest fit to one threefold level has a split-off energy of 633 meV. That doesn't count as a value, since levels so far apart may be unrelated, and fit by chance.", "Without the coupling, the conduction edge isn't a threefold level that lies clear of the other bands, so it gets no split-off energy."]}, "run_times": {"this_property": ["r²SCAN single point, 2 runs (6 atoms): 3 s (60 k-points) and 10 s (210 k-points) on 4 vCPUs.", "r²SCAN single point with band energies (6 atoms, 60 k-points, bands at 85 k-points): 4 s on 16 vCPUs (AMD EPYC).", "r²SCAN single point with band energies, 2 runs (6 atoms, 60 k-points): 5 s (bands at 27 k-points) and 7 s (bands at 55 k-points) on 4 vCPUs (Intel Xeon 6975P-C).", "r²SCAN+SOC single point with band energies (6 atoms, 60 k-points, with a search for the band edges over many further k-points): 5 s on 16 vCPUs (AMD EPYC).", "Together these used 4.1 vCPU-minutes."]}}